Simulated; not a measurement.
{"formula": "Zn(NO3)2·2H2O", "space_group": "P2_1/c", "property": "orbital make-up of the electronic states", "method": {"name": "r²SCAN+rVV10, with Löwdin's projections of the states", "program": "our DFT code", "known_error": "In our tests on 61 crystals, our DFT code and VASP agreed within 0.05 eV on a centre and 1 point on a share nine times in ten, but another choice of orbitals often changes a share by 10 to 60% of itself, and typically moves a centre by 0.1 eV, or by 0.3 for an early metal's d and 0.7 for a metal's p."}, "notes": ["Our DFT code projects the states on free atoms' orbitals, made orthogonal by Löwdin's method, and our own script averages over energy, so counts and shares are approximate.", "A shell's centre is the mean energy of the middle 80% of its filled states, over all its element's atoms, and its marks are the means around their 10% and 90% points. Its count includes its share of the bonds, so a formally empty shell has one too.", "What a shell has below the lowest energy that is counted, as in the 2s bands of N, O and F, is left out, so its count can be short.", "In our tests against measurement (in arXiv:1505.05245 and arXiv:2007.11150), r²SCAN put the d states of Zn and Cd 1.6 to 3.2 eV too high.", "Energies are from the valence-band top, and states are counted down to −12 eV, or −17 for Zn 3d. A shell may have gaps between its marks, so its centre is a mean and needn't be a level. Weight in a distant band can pull a mark far out, and the centre too.", "The shares of the highest filled and the lowest empty state are means over any states that are degenerate with them. Those within 0.3 eV can differ, since a flatter band nearby can outweigh that state.", "The rest of the states lies in shells that aren't named, such as most elements' outer s, or in no orbital, as between the atoms. Most metals' empty p shells aren't projected on, so their neighbours' counts and shares take in part of that weight.", "The remaining notes are on the crystal's structure and ground state.", "The gap in r²SCAN+rVV10 is typically 20 to 30% too narrow, by our tests."], "structure": {"cell": {"a": 5.575, "b": 5.9, "c": 8.422, "beta": 90.69}, "sites": [["Zn", "2a", 0, 0, 0], ["N", "4e", 0.2541, 0.148, 0.3021], ["H", "4e", 0.2054, 0.6665, 0.1079], ["H", "4e", 0.4119, 0.7197, 0.5165], ["O", "4e", 0.0485, 0.111, 0.2423], ["O", "4e", 0.2406, 0.7551, 0.5092], ["O", "4e", 0.266, 0.2365, 0.93], ["O", "4e", 0.4366, 0.0765, 0.2416]], "relaxed_in": "r²SCAN+rVV10", "starting_structure": "a calculated one from the Alexandria database"}, "values": {"filled_shells": {"Zn 3d": {"electrons_per_atom": 10.0, "centre_eV": -4.04, "lower_mark_eV": -5.2, "upper_mark_eV": -2.2}, "N 2p": {"electrons_per_atom": 1.8, "centre_eV": -7.88, "lower_mark_eV": -8.4, "upper_mark_eV": -7.1}, "H 1s": {"electrons_per_atom": 0.4, "centre_eV": -7.12, "lower_mark_eV": -8.7, "upper_mark_eV": -4.3}, "O 2p": {"electrons_per_atom": 4.7, "centre_eV": -3.58, "lower_mark_eV": -8.3, "upper_mark_eV": -0.8}}, "shares_within_0.3_eV_of_the_valence_band_top_percent": {"O 2p": 91, "Zn 3d": 8, "the rest": 1}, "shares_within_0.3_eV_of_the_conduction_band_bottom_percent": {"O 2p": 56, "N 2p": 38, "H 1s": 1, "the rest": 4}, "shares_of_the_highest_filled_state_percent": {"O 2p": 92, "Zn 3d": 8}, "shares_of_the_lowest_empty_state_percent": {"O 2p": 54, "N 2p": 37, "H 1s": 3, "the rest": 6}}, "ground_state": {"method": "r²SCAN+rVV10", "program": "our DFT code", "energy_above_hull_meV_per_atom": 0, "magnetic_order": "none"}, "run_times": {"this_property": ["Our DFT code, r²SCAN+rVV10 single point with density of states (30 atoms, 75 k-points, 700-point k-mesh for the density of states): 72 s on 16 vCPUs (Intel Xeon)."]}}